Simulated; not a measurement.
{"formula": "Ga2Te2S", "space_group": "Imm2", "property": "Seebeck coefficient against doping and temperature", "of": {"carriers": "holes"}, "method": {"name": "Boltzmann equation at a constant relaxation time, on HSE06's bands with spin–orbit coupling, as our own script fitted them to its levels and r²SCAN's", "program": "The DFT code and BoltzTraP2 26.3.1", "known_error": "In our only tests with gaps over 1 eV in r²SCAN, on three oxides and TiCoSb, whose gaps reach 2.2 eV, it fell short of all 14 measured coefficients, typically by a third."}, "notes": ["BoltzTraP2 interpolated the bands from 465 k-points that symmetry leaves distinct, and misses further points near the edges by about 2 meV.", "Each mass is that of one parabolic band with as many holes and the same conductivity or Seebeck coefficient.", "The values without an axis are for grains of all orientations side by side.", "While one sign of carrier conducts, the coefficient depends on how the relaxation time changes with energy, and not on its length. The second set of values has scattering in proportion to the density of states, which in doped crystals missed measurements by more, nearly always falling short, and sometimes had the wrong sign.", "Doping only moves the Fermi level in the static crystal's bands, which is crude at 10²¹ per cm³. Phonon drag and polarons are left out, and whether the crystal can be so doped or so heated isn't calculated.", "The remaining notes are on the crystal's structure and ground state.", "The gap in r²SCAN+rVV10 is typically 20 to 30% too narrow, by our tests.", "With spin–orbit coupling a gap in r²SCAN+rVV10 is usually too narrow, so it needn't be nearer the real one than the gap without."], "structure": {"cell": {"a": 4.109, "b": 11.98, "c": 5.752}, "sites": [["Ga", "4d", 0, 0.1501, 0], ["Te", "4d", 0, 0.3463, 0.2066], ["S", "2a", 0, 0, 0.2287]], "relaxed_in": "r²SCAN+rVV10", "starting_structure": "a calculated one, made by putting other elements into a structure from the Materials Project or the Crystallography Open Database and relaxing it with the learned potential PET-OMat"}, "values": {"net_doping_per_cm3": [1e+18, 1e+19, 1e+20, 1e+21], "seebeck_coefficient_microvolt_per_K": {"300 K": [433, 250, 128, 53], "600 K": [593, 398, 226, 101], "900 K": [681, 484, 295, 141]}, "seebeck_coefficient_with_scattering_by_density_of_states_microvolt_per_K": {"300 K": [330, 148, 44, 14], "600 K": [463, 270, 112, 34], "900 K": [549, 353, 174, 58]}, "seebeck_coefficient_by_axis_microvolt_per_K": {"a": {"300 K": [420, 236, 116, 52], "600 K": [576, 382, 214, 103], "900 K": [671, 474, 289, 144]}, "b": {"300 K": [436, 254, 137, 55], "600 K": [605, 410, 237, 104], "900 K": [691, 493, 304, 143]}, "c": {"300 K": [454, 269, 132, 49], "600 K": [598, 402, 224, 95], "900 K": [677, 479, 290, 134]}}, "conductivity_over_relaxation_time_1e18_per_ohm_m_s": {"300 K": [0.047, 0.44, 3.6, 31], "600 K": [0.037, 0.37, 3.4, 30], "900 K": [0.033, 0.33, 3.2, 28]}, "conductivity_over_relaxation_time_by_axis_1e18_per_ohm_m_s": {"a": {"300 K": [0.058, 0.54, 3.9, 29], "600 K": [0.04, 0.4, 3.5, 28], "900 K": [0.033, 0.33, 3.2, 27]}, "b": {"300 K": [0.051, 0.48, 4.1, 41], "600 K": [0.043, 0.43, 4.1, 39], "900 K": [0.04, 0.4, 4.0, 37]}, "c": {"300 K": [0.031, 0.31, 2.9, 23], "600 K": [0.028, 0.27, 2.6, 22], "900 K": [0.024, 0.24, 2.4, 20]}}, "fermi_level_below_the_valence_band_top_eV": {"300 K": [-0.06, 0.01, 0.1, 0.29], "600 K": [-0.2, -0.08, 0.06, 0.27], "900 K": [-0.37, -0.19, 0.0, 0.24]}, "conductivity_mass_in_electron_masses": {"300 K": [0.6, 0.64, 0.78, 0.91], "600 K": [0.76, 0.77, 0.82, 0.95], "900 K": [0.86, 0.87, 0.89, 1.0]}, "seebeck_mass_in_electron_masses": {"300 K": [0.63, 0.68, 1.1, 1.8], "600 K": [1.1, 1.1, 1.3, 1.8], "900 K": [1.4, 1.4, 1.5, 1.9]}, "highest_power_factor_over_relaxation_time_1e10_W_per_m_K2_s": {"300 K": 8.7, "600 K": 31, "900 K": 56}, "doping_at_that_power_factor_per_cm3": {"300 K": 1e+21, "600 K": 1e+21, "900 K": 1e+21}, "seebeck_coefficient_at_that_power_factor_microvolt_per_K": {"300 K": 53, "600 K": 101, "900 K": 141}, "with_a_coefficient_of_at_least_100_microvolt_per_K": {"highest_power_factor_over_relaxation_time_1e10_W_per_m_K2_s": {"300 K": 7.5}, "doping_at_that_power_factor_per_cm3": {"300 K": 2e+20}, "seebeck_coefficient_at_that_power_factor_microvolt_per_K": {"300 K": 101}}, "gap_of_these_bands_eV": 2.02}, "ground_state": {"method": "r²SCAN+rVV10", "program": "dft", "energy_above_hull_meV_per_atom": 35, "magnetic_order": "none"}, "notes_on_the_results": {"notes": ["The bands are r²SCAN's, corrected by a fit to HSE06's own levels at 56 k-points. Near the edges the fit misses a point that is left out of it by about 4 meV, on average.", "The bands have a gap of 2.02 eV, against a gap of 1.59 eV in r²SCAN with spin–orbit coupling.", "Within 0.3 eV of their top, the valence bands have maxima at Γ (one valley) and at Γ (one valley, in one spin–orbit branch, 0.14 eV lower). Where the coupling parts the spins, a valley that is named for a point may lie beside it.", "The highest power factor is sought among the dopings of 10¹⁷ to 10²¹ per cm³ that give the coefficient the carriers' own sign, and leave the Fermi level within 0.5 eV of the gap. At 300, 600 and 900 K it is still rising at one of those limits. At 300 K its coefficient is under 100 μV/K in size, so the carriers' own conduction of heat would leave a poor thermoelectric."]}, "run_times": {"this_property": ["r²SCAN single point, 2 runs (5 atoms): 4 s (64 k-points) and 9 s (320 k-points) on 4 vCPUs (AMD EPYC).", "r²SCAN single point with band energies, 3 runs (5 atoms, 64 k-points): from 5 s (bands at 8 k-points) to 10 s (bands at 92 k-points) on 4 vCPUs (AMD EPYC), summing to 21 s.", "r²SCAN+SOC single point with band energies, 5 runs (5 atoms, 64 k-points): from 7 s (bands at 65 k-points) to 15 s (bands at 105 k-points) on 16 vCPUs (AMD EPYC), summing to 56 s.", "r²SCAN+SOC single point with band energies, 3 runs (5 atoms, 64 k-points): from 14 s (bands at 6 k-points) to 17 s (bands at 15 k-points) on 4 vCPUs (Intel Xeon), summing to 48 s.", "Gaussian-process model of a hybrid's correction to the bands, 3 runs: 1 to 2 s each on 4 vCPUs (AMD EPYC), summing to 5 s.", "HSE06+SOC single point with band energies, 2 runs (5 atoms, 48 k-points, light settings): 62 s (bands at 18 k-points) and 82 s (bands at 23 k-points) on 16 vCPUs.", "BoltzTraP2, band interpolation and Boltzmann transport (5 atoms, 12 bands, 465 irreducible k-points): 30 s on 4 vCPUs (AMD EPYC).", "BoltzTraP2, band interpolation and search for valleys (5 atoms, 12 bands, 465 irreducible k-points): 23 s on 4 vCPUs (AMD EPYC).", "Together these used 63 vCPU-minutes."]}}